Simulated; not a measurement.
{"material": "amorphous Zr₇₁W₂₉ oxide", "family": "optical oxide films and glasses", "design": {"base": "Zr", "second": "W", "second_percent": 29, "third": null, "third_percent": 0, "fourth": null, "fourth_percent": 0}, "nominal_atomic_percent": {"O": 69.6, "W": 8.81, "Zr": 21.58}, "method": "One cell of this glass, which learned potentials quenched from the melt and DFT then relaxed. One cell's values scatter about the glass's. Springs kept the hot anions from pairing. So fast a quench leaves more disorder than a real glass has, and the composition may really crystallise or unmix. VASP then calculated the cells in r²SCAN+rVV10 at one k-point, without spin. A cell counts as relaxed if no force is over 0.15 eV/Å. A learned potential proposes how the ions follow a strain or a field, and directions in which it slides are pinned. That can leave one cell's modulus a fifth too high. The moduli are Voigt's averages, an upper bound. Neighbours are counted within 1.32 times the cation's usual distance to its three nearest anions, and their means are over the cations. The mean bond length averages each kind of bond's median. The formation energy is from the elements' crystals and molecules, whose runs had their own cutoff and k-meshes, with no correction. The electrons' responses are plain r²SCAN's. The spectrum is of independent electrons on a finer mesh, with the empty bands raised by HSE06's shift. Tauc's line is fitted where α is 30,000 to 200,000 per cm, and no gap is given where it ends well below the cells' lowest transitions. The index is at 633 nm, from ε∞ in a finite field, with that spectrum's dispersion.", "check_against_measurements": {"summary": "Against measurements on dense films and bulk glasses of oxides and oxynitrides, this method's mean error, and its root-mean-square error in a change, were: density 1% low and 5% (45 cases); Young's modulus 18% low and 21% (29 cases); index 1% high and 3% (34 cases); dielectric constant κ 3% low and 37% (76 cases); Tauc gap 13% low and 23% (31 cases, and 1 with no value). Over amorphous materials of all sorts, they were 1% high and 2% for 50 bond lengths, and 1% high and 13% for 53 coordination numbers. No formation energy or thermal conductivity was compared.", "properties": {"density": {"bar": "met", "least_change_taken_as_resolved": "12%"}, "Young's modulus": {"bar": "missed, with an error in a change of 21% (23% among films), against a bar of 11% and 64% for predicting no change", "least_change_taken_as_resolved": "26%"}, "refractive index": {"bar": "missed, with an error in a change of 4.1% among films, against a bar of 3.5% and 19% for predicting no change", "least_change_taken_as_resolved": "7%"}, "dielectric constant κ": {"bar": "missed, with an error in a change of 37% (45% among films), against a bar of 15% and 90% for predicting no change", "least_change_taken_as_resolved": "57%"}, "Tauc gap": {"bar": "missed, with an error in a change of 23%, against a bar of 9% and 39% for predicting no change", "least_change_taken_as_resolved": "26%"}, "mean bond length": {"bar": "missed, with an error in a change of 2.7% among films, against a bar of 2% and 22% for predicting no change", "least_change_taken_as_resolved": "4%"}, "mean coordination number": {"bar": "missed, with an error in a change of 13% (15% among films), against a bar of 10% and 69% for predicting no change", "least_change_taken_as_resolved": "17%"}}}, "known_limit": "In the comparison with measurements, five of nine films with much La or Zr had a calculated κ of 1.6 to 1.8 times the measured one, though two of LaLuO₃ had a third too little. So a rise in κ that comes from adding either may not be real.", "atoms_in_the_cell": {"O": 71, "W": 9, "Zr": 22}, "density_g_per_cm3": 5.759, "youngs_modulus_gpa": 105.874, "mean_coordination": 5.871, "mean_bond_length_angstrom": 2.046, "formation_energy_ev_per_atom": -3.138, "bulk_modulus_gpa": 87.657, "shear_modulus_gpa": 40.762, "failures": [], "structure_from_the_learned_potential": {"cubic_cell_side_angstrom": 11.159, "positions_angstrom": {"O": [[9.974, 0.445, 2.61], [8.401, 3.476, 7.256], [7.194, 9.318, 3.93], [0.057, 3.116, 7.353], [9.373, 7.417, 8.649], [1.155, 4.578, 3.006], [1.959, 4.798, 5.61], [10.888, 2.946, 1.619], [10.427, 8.159, 10.861], [4.022, 8.167, 11.083], [0.714, 9.19, 6.564], [7.103, 4.021, 11.114], [1.209, 10.68, 3.949], [2.777, 7.507, 6.482], [9.178, 4.871, 9.114], [2.56, 9.801, 8.287], [5.407, 1.851, 0.322], [3.551, 9.479, 5.041], [5.48, 5.926, 1.073], [9.254, 7.175, 5.666], [6.226, 2.213, 4.832], [2.514, 3.241, 8.051], [5.911, 10.409, 0.348], [6.119, 3.799, 2.497], [8.687, 4.165, 2.578], [4.392, 0.538, 3.904], [10.545, 10.115, 8.462], [0.595, 4.692, 10.147], [4.956, 9.099, 2.446], [4.972, 2.476, 7.292], [5.656, 7.99, 6.402], [2.444, 6.257, 1.018], [0.384, 2.515, 4.696], [2.727, 0.305, 1.741], [4.052, 3.952, 10.056], [8.676, 0.823, 7.044], [11.008, 0.25, 0.286], [3.335, 3.833, 1.778], [1.179, 0.852, 9.048], [6.158, 4.516, 8.642], [1.796, 9.558, 10.83], [8.996, 2.332, 4.3], [9.835, 9.881, 4.969], [5.452, 10.436, 8.728], [3.712, 0.549, 10.067], [10.783, 8.827, 2.409], [11.126, 6.009, 1.039], [7.27, 6.054, 6.69], [9.871, 2.411, 10.193], [8.528, 6.417, 0.272], [0.85, 7.128, 4.464], [6.767, 7.507, 9.502], [0.395, 0.751, 6.514], [6.829, 1.453, 9.299], [3.532, 2.887, 4.944], [3.076, 0.871, 6.356], [8.1, 10.16, 9.542], [3.943, 6.15, 3.595], [7.851, 9.057, 1.271], [0.059, 6.476, 7.194], [1.669, 2.546, 11.062], [5.614, 11.033, 6.28], [6.775, 0.437, 2.64], [4.149, 5.376, 7.398], [9.948, 4.574, 5.408], [2.398, 8.514, 2.252], [8.283, 1.699, 1.135], [7.245, 6.634, 3.44], [8.009, 9.162, 6.802], [4.18, 7.904, 8.51], [1.676, 7.163, 9.803]], "W": [[5.5, 0.431, 10.264], [4.773, 1.304, 5.443], [1.429, 6.527, 5.967], [10.706, 10.248, 3.496], [9.999, 1.665, 0.718], [6.64, 9.857, 2.325], [4.334, 3.842, 8.25], [0.878, 10.651, 7.713], [2.882, 8.424, 9.753]], "Zr": [[10.242, 6.16, 10.29], [7.423, 2.415, 3.07], [3.083, 10.14, 3.225], [1.983, 0.495, 11.157], [9.671, 2.27, 6.218], [9.174, 5.435, 7.054], [0.836, 7.855, 1.022], [5.853, 6.64, 8.043], [10.452, 3.883, 3.646], [3.067, 4.441, 3.718], [1.782, 2.473, 6.12], [0.747, 2.926, 9.225], [4.04, 7.153, 1.85], [7.441, 5.559, 1.759], [8.301, 8.438, 10.395], [1.457, 4.441, 0.933], [4.184, 9.333, 6.825], [9.941, 8.535, 6.998], [7.343, 10.773, 7.802], [7.355, 7.616, 5.199], [5.122, 3.797, 0.68], [7.757, 3.391, 9.34]]}}, "structure_relaxed_by_dft": {"cubic_cell_side_angstrom": 11.142, "positions_angstrom": {"O": [[9.977, 0.488, 2.609], [8.392, 3.468, 7.253], [7.191, 9.324, 3.941], [0.061, 3.122, 7.328], [9.383, 7.426, 8.633], [1.164, 4.569, 3.009], [1.983, 4.751, 5.608], [10.858, 2.985, 1.594], [10.427, 8.175, 10.86], [4.002, 8.12, 11.074], [0.712, 9.197, 6.541], [7.11, 4.034, 11.101], [1.204, 10.667, 3.964], [2.758, 7.497, 6.51], [9.188, 4.881, 9.095], [2.543, 9.787, 8.291], [5.477, 1.849, 0.342], [3.537, 9.449, 5.024], [5.469, 5.916, 1.069], [9.227, 7.166, 5.632], [6.25, 2.199, 4.825], [2.53, 3.197, 8.024], [5.864, 10.383, 0.401], [6.101, 3.794, 2.504], [8.668, 4.167, 2.567], [4.431, 0.51, 3.895], [10.494, 10.101, 8.444], [0.633, 4.698, 10.112], [4.948, 9.065, 2.465], [4.978, 2.458, 7.248], [5.626, 7.989, 6.396], [2.431, 6.253, 1.039], [0.399, 2.505, 4.671], [2.679, 0.337, 1.76], [4.016, 3.916, 10.057], [8.678, 0.813, 7.045], [10.992, 0.237, 0.283], [3.324, 3.817, 1.761], [1.178, 0.855, 9.027], [6.141, 4.492, 8.645], [1.788, 9.525, 10.829], [8.988, 2.32, 4.285], [9.794, 9.891, 4.99], [5.417, 10.423, 8.737], [3.724, 0.606, 10.083], [10.754, 8.824, 2.435], [11.091, 5.99, 1.04], [7.249, 6.047, 6.677], [9.857, 2.419, 10.129], [8.539, 6.423, 0.242], [0.856, 7.103, 4.457], [6.771, 7.508, 9.469], [0.358, 0.76, 6.504], [6.817, 1.469, 9.271], [3.541, 2.841, 4.926], [3.068, 0.823, 6.343], [8.017, 10.181, 9.567], [3.919, 6.138, 3.615], [7.855, 9.038, 1.271], [0.054, 6.457, 7.174], [1.615, 2.518, 11.059], [5.612, 11.002, 6.28], [6.788, 0.436, 2.625], [4.115, 5.363, 7.419], [9.936, 4.565, 5.392], [2.401, 8.508, 2.254], [8.288, 1.698, 1.096], [7.194, 6.662, 3.402], [7.99, 9.142, 6.808], [4.177, 7.905, 8.505], [1.644, 7.136, 9.787]], "W": [[5.517, 0.423, 10.263], [4.786, 1.309, 5.435], [1.44, 6.484, 5.958], [10.675, 10.258, 3.511], [10.004, 1.681, 0.68], [6.632, 9.836, 2.319], [4.348, 3.815, 8.25], [0.857, 10.637, 7.704], [2.867, 8.398, 9.741]], "Zr": [[10.279, 6.176, 10.236], [7.415, 2.402, 3.048], [3.081, 10.139, 3.225], [1.98, 0.484, 11.134], [9.659, 2.26, 6.198], [9.157, 5.428, 7.031], [0.823, 7.839, 1.063], [5.832, 6.634, 8.028], [10.437, 3.875, 3.623], [3.08, 4.408, 3.707], [1.779, 2.438, 6.107], [0.775, 2.937, 9.193], [4.043, 7.145, 1.87], [7.445, 5.571, 1.726], [8.313, 8.435, 10.376], [1.451, 4.436, 0.934], [4.154, 9.339, 6.817], [9.924, 8.518, 6.953], [7.319, 10.768, 7.781], [7.315, 7.612, 5.176], [5.12, 3.788, 0.683], [7.788, 3.375, 9.338]]}}, "run_times": ["melt and quench on the learned potential PET-MAD-S 1.6 (with VASP's single points, to correct its pressure), 6 runs (102 atoms): 6,960 to 7,863 s each on 4 vCPUs (AMD EPYC).", "r²SCAN+rVV10 relaxation in VASP, 6 runs (102 atoms): 382 to 1,984 s each on 16 vCPUs (AMD EPYC, Intel Xeon).", "r²SCAN response to a field in VASP, 4 runs (102 atoms): 2,537 to 3,721 s each on 16 vCPUs (AMD EPYC).", "r²SCAN+rVV10 force constants in VASP, 4 runs (102 atoms): 648 to 1,312 s each on 16 vCPUs (AMD EPYC).", "r²SCAN+rVV10 elastic constants in VASP, 6 runs (102 atoms): 834 to 1,888 s each on 16 vCPUs (AMD EPYC, Intel Xeon).", "HSE06 levels in VASP, 4 runs (102 atoms): 299 to 395 s each on 16 vCPUs (AMD EPYC, Intel Xeon).", "r²SCAN optical spectrum in VASP, 4 runs (102 atoms): 798 to 1,631 s each on 16 vCPUs (AMD EPYC, Intel Xeon)."]}